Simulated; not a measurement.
{"formula": "C19H13ClF2N2O2", "space_group": "P-1", "property": "electric field gradients and quadrupole couplings", "method": {"name": "r²SCAN+rVV10", "program": "dft", "known_error": "In our tests on 74 crystals, 83 quadrupole couplings of various elements lay typically 10% from the measured ones, and within 25% four times in five, though small ones can be far off."}, "notes": ["The gradients are for atoms at rest. Vzz is the tensor's principal value of largest size. A coupling is the size of eQVzz/h, for the isotope's tabulated quadrupole moment Q (Stone, IAEA, INDC(NDS)-0833, 2021). A site's number counts its element's sites in the structure's order.", "Our tests had no ²H, and no ¹⁴N in a molecule. Where water or a CH₃, NH₃ or NH₄ group turns, a measured coupling is an average, and can be far smaller.", "The remaining notes are on the crystal's structure and ground state.", "In a crystal of molecules, the gap in r²SCAN+rVV10 was typically 35 to 45% narrower than by G₀W₀ in our tests."], "caution": "Some of these results are doubtful; see the notes after them.", "structure": {"cell": {"a": 8.57, "b": 10.387, "c": 10.626, "alpha": 61.78, "beta": 79.26, "gamma": 71.67}, "sites": [["C", "2i", -0.0164, 0.2587, 0.2473], ["C", "2i", 0.0521, 0.3807, 0.1912], ["C", "2i", 0.0348, 0.1489, 0.1976], ["C", "2i", 0.079, 0.7229, 0.247], ["C", "2i", 0.1026, 0.6798, 0.3894], ["C", "2i", 0.1729, 0.3913, 0.0834], ["C", "2i", 0.1557, 0.1663, 0.089], ["C", "2i", 0.1827, 0.3072, 0.538], ["C", "2i", 0.2122, 0.7383, 0.1487], ["C", "2i", 0.2292, 0.2853, 0.0295], ["C", "2i", 0.2593, 0.6537, 0.4306], ["C", "2i", 0.2596, 0.14, 0.592], ["C", "2i", 0.2663, 0.0697, 0.5062], ["C", "2i", 0.3262, 0.0498, 0.7257], ["C", "2i", 0.3354, 0.9159, 0.5559], ["C", "2i", 0.3405, 0.311, 0.8975], ["C", "2i", 0.369, 0.7125, 0.1893], ["C", "2i", 0.3916, 0.67, 0.3323], ["C", "2i", 0.3969, 0.8375, 0.6922], ["H", "2i", 0.0105, 0.467, 0.2285], ["H", "2i", 0.0402, 0.2587, 0.7883], ["H", "2i", -0.0161, 0.0522, 0.2409], ["H", "2i", 0.1103, 0.7514, 0.6674], ["H", "2i", 0.192, 0.348, 0.613], ["H", "2i", 0.1936, 0.7706, 0.0384], ["H", "2i", 0.2178, 0.1363, 0.4004], ["H", "2i", 0.2434, 0.369, 0.4365], ["H", "2i", 0.2773, 0.6146, 0.5426], ["H", "2i", 0.3256, 0.0986, 0.7964], ["H", "2i", 0.3437, 0.858, 0.4919], ["H", "2i", 0.4631, 0.7777, 0.979], ["H", "2i", 0.5124, 0.6471, 0.3665], ["O", "2i", 0.0153, 0.3456, 0.5028], ["O", "2i", 0.278, 0.3665, 0.7817], ["N", "2i", 0.3941, 0.9, 0.776], ["N", "2i", 0.4971, 0.7302, 0.0826], ["Cl", "2i", 0.4849, 0.6443, 0.7582], ["F", "2i", 0.2359, 0.5115, 0.0234], ["F", "2i", 0.2052, 0.0646, 0.0354]], "relaxed_in": "r²SCAN+rVV10", "starting_structure": "a measured one from the Crystallography Open Database"}, "values": {"sites": {"C1": {"Vzz_1e21_V_per_m2": 3.07, "asymmetry": 0.05}, "C2": {"Vzz_1e21_V_per_m2": 2.2, "asymmetry": 0.3}, "C3": {"Vzz_1e21_V_per_m2": 1.85, "asymmetry": 0.32}, "C4": {"Vzz_1e21_V_per_m2": 1.99, "asymmetry": 0.2}, "C5": {"Vzz_1e21_V_per_m2": -3.48, "asymmetry": 0.22}, "C6": {"Vzz_1e21_V_per_m2": -4.14, "asymmetry": 0.78}, "C7": {"Vzz_1e21_V_per_m2": -4.18, "asymmetry": 0.87}, "C8": {"Vzz_1e21_V_per_m2": 4.37, "asymmetry": 0.42}, "C9": {"Vzz_1e21_V_per_m2": 2.44, "asymmetry": 0.15}, "C10": {"Vzz_1e21_V_per_m2": 1.01, "asymmetry": 0.61}, "C11": {"Vzz_1e21_V_per_m2": 2.18, "asymmetry": 0.24}, "C12": {"Vzz_1e21_V_per_m2": 2.72, "asymmetry": 0.21}, "C13": {"Vzz_1e21_V_per_m2": 3.93, "asymmetry": 0.03}, "C14": {"Vzz_1e21_V_per_m2": 2.94, "asymmetry": 0.83}, "C15": {"Vzz_1e21_V_per_m2": 2.5, "asymmetry": 0.37}, "C16": {"Vzz_1e21_V_per_m2": 2.74, "asymmetry": 0.4}, "C17": {"Vzz_1e21_V_per_m2": -2.72, "asymmetry": 0.31}, "C18": {"Vzz_1e21_V_per_m2": 2.7, "asymmetry": 0.33}, "C19": {"Vzz_1e21_V_per_m2": -2.82, "asymmetry": 0.33}, "H1": {"Vzz_1e21_V_per_m2": 2.85, "asymmetry": 0.07, "isotope": "2H", "quadrupole_coupling_size_MHz": 0.197, "highest_NQR_line_MHz": 0.151}, "H2": {"Vzz_1e21_V_per_m2": 2.87, "asymmetry": 0.09, "isotope": "2H", "quadrupole_coupling_size_MHz": 0.198, "highest_NQR_line_MHz": 0.154}, "H3": {"Vzz_1e21_V_per_m2": 2.89, "asymmetry": 0.07, "isotope": "2H", "quadrupole_coupling_size_MHz": 0.199, "highest_NQR_line_MHz": 0.153}, "H4": {"Vzz_1e21_V_per_m2": 2.92, "asymmetry": 0.05, "isotope": "2H", "quadrupole_coupling_size_MHz": 0.202, "highest_NQR_line_MHz": 0.154}, "H5": {"Vzz_1e21_V_per_m2": 2.57, "asymmetry": 0.06, "isotope": "2H", "quadrupole_coupling_size_MHz": 0.178, "highest_NQR_line_MHz": 0.136}, "H6": {"Vzz_1e21_V_per_m2": 2.85, "asymmetry": 0.09, "isotope": "2H", "quadrupole_coupling_size_MHz": 0.197, "highest_NQR_line_MHz": 0.152}, "H7": {"Vzz_1e21_V_per_m2": 2.8, "asymmetry": 0.04, "isotope": "2H", "quadrupole_coupling_size_MHz": 0.194, "highest_NQR_line_MHz": 0.147}, "H8": {"Vzz_1e21_V_per_m2": 2.67, "asymmetry": 0.07, "isotope": "2H", "quadrupole_coupling_size_MHz": 0.184, "highest_NQR_line_MHz": 0.142}, "H9": {"Vzz_1e21_V_per_m2": 2.83, "asymmetry": 0.07, "isotope": "2H", "quadrupole_coupling_size_MHz": 0.195, "highest_NQR_line_MHz": 0.15}, "H10": {"Vzz_1e21_V_per_m2": 2.77, "asymmetry": 0.08, "isotope": "2H", "quadrupole_coupling_size_MHz": 0.192, "highest_NQR_line_MHz": 0.147}, "H11": {"Vzz_1e21_V_per_m2": 2.84, "asymmetry": 0.06, "isotope": "2H", "quadrupole_coupling_size_MHz": 0.196, "highest_NQR_line_MHz": 0.15}, "H12": {"Vzz_1e21_V_per_m2": 2.83, "asymmetry": 0.22, "isotope": "2H", "quadrupole_coupling_size_MHz": 0.196, "highest_NQR_line_MHz": 0.157}, "H13": {"Vzz_1e21_V_per_m2": 2.9, "asymmetry": 0.05, "isotope": "2H", "quadrupole_coupling_size_MHz": 0.201, "highest_NQR_line_MHz": 0.153}, "O1": {"Vzz_1e21_V_per_m2": 17.7, "asymmetry": 0.71, "isotope": "17O", "quadrupole_coupling_size_MHz": 10.9, "highest_NQR_line_MHz": 3.04}, "O2": {"Vzz_1e21_V_per_m2": -15.3, "asymmetry": 0.21, "isotope": "17O", "quadrupole_coupling_size_MHz": 9.45, "highest_NQR_line_MHz": 2.81}, "N1": {"Vzz_1e21_V_per_m2": -8.78, "asymmetry": 0.12, "isotope": "14N", "quadrupole_coupling_size_MHz": 4.34, "highest_NQR_line_MHz": 3.39}, "N2": {"Vzz_1e21_V_per_m2": -6.16, "asymmetry": 0.44, "isotope": "14N", "quadrupole_coupling_size_MHz": 3.04, "highest_NQR_line_MHz": 2.62}, "Cl": {"Vzz_1e21_V_per_m2": 34.5, "asymmetry": 0.17, "Vzz_axis": "towards a neighbouring C", "isotope": "35Cl", "quadrupole_coupling_size_MHz": 68.2, "highest_NQR_line_MHz": 34.2}, "F1": {"Vzz_1e21_V_per_m2": 27.6, "asymmetry": 0.18}, "F2": {"Vzz_1e21_V_per_m2": 27.5, "asymmetry": 0.17}}}, "ground_state": {"method": "r²SCAN+rVV10", "program": "dft", "energy_above_hull_meV_per_atom": 313, "magnetic_order": "none"}, "notes_on_the_results": {"notes": ["By Löwdin's projections, Cl's p orbital along the axis of Vzz holds 1.27 electrons, and the two across it 1.93 each on average. These counts move charge from anions to cations, so they compare only between sites with like neighbours, and to about 0.03 electron. In our tests such counts followed large changes of a gradient, but not always those of about 10%.", "Where the asymmetry is near 1, Vzz's sign and axis say little.", "The remaining notes are on the crystal's structure and ground state.", "Its volume ends 6% smaller than in the measured structure from which it began. The calculation leaves out thermal and zero-point expansion."]}, "run_times": {"this_property": ["r²SCAN+rVV10 single point with electric field gradients (78 atoms, 60 k-points): 51 s on 16 vCPUs (Intel Xeon).", "r²SCAN+rVV10 single point (78 atoms, 60 k-points): 67 s on 16 vCPUs (Intel Xeon).", "Together these used 31 vCPU-minutes."]}}